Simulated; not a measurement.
{"formula": "NaGaTeO5", "space_group": "C2/c", "property": "electric field gradients and quadrupole couplings", "method": {"name": "r²SCAN", "program": "dft", "known_error": "In our tests on 74 crystals, 83 quadrupole couplings of various elements lay typically 10% from the measured ones, and within 25% four times in five, though small ones can be far off."}, "notes": ["The gradients are for atoms at rest. Vzz is the tensor's principal value of largest size. A coupling is the size of eQVzz/h, for the isotope's tabulated quadrupole moment Q (Stone, IAEA, INDC(NDS)-0833, 2021). A site's number counts its element's sites in the structure's order.", "Spin–orbit coupling is left out, which can move the gradients at and beside Te. In our tests it moved some heavy elements' by next to nothing, and Bi's in Bi₂Se₃ by over half.", "The remaining notes are on the crystal's structure and ground state.", "The gap in r²SCAN is typically 20 to 30% too narrow, by our tests."], "structure": {"cell": {"a": 6.675, "b": 8.992, "c": 7.277, "beta": 114.9}, "sites": [["Na", "4e", 0, 0.3353, 0.25], ["Ga", "4e", 0, 0.6908, 0.25], ["Te", "4a", 0, 0, 0], ["O", "4e", 0, 0.0766, 0.25], ["O", "8f", 0.1095, 0.1922, 0.6075], ["O", "8f", 0.2019, 0.4397, 0.9243]], "relaxed_in": "r²SCAN", "starting_structure": "a calculated one from the Alexandria database"}, "values": {"sites": {"Na": {"Vzz_1e21_V_per_m2": 1.75, "asymmetry": 0.21, "isotope": "23Na", "quadrupole_coupling_size_MHz": 4.39, "highest_NQR_line_MHz": 2.21}, "Ga": {"Vzz_1e21_V_per_m2": -2.6, "asymmetry": 0.64, "Vzz_axis": "along b", "isotope": "69Ga", "quadrupole_coupling_size_MHz": 10.8, "highest_NQR_line_MHz": 5.74}, "Te": {"Vzz_1e21_V_per_m2": 11.7, "asymmetry": 0.34}, "O1": {"Vzz_1e21_V_per_m2": 14.7, "asymmetry": 0.52, "isotope": "17O", "quadrupole_coupling_size_MHz": 9.12, "highest_NQR_line_MHz": 2.61}, "O2": {"Vzz_1e21_V_per_m2": 12.5, "asymmetry": 0.42, "isotope": "17O", "quadrupole_coupling_size_MHz": 7.73, "highest_NQR_line_MHz": 2.24}, "O3": {"Vzz_1e21_V_per_m2": 13.3, "asymmetry": 0.34, "isotope": "17O", "quadrupole_coupling_size_MHz": 8.25, "highest_NQR_line_MHz": 2.42}}}, "ground_state": {"method": "r²SCAN", "program": "dft", "energy_above_hull_meV_per_atom": 0, "magnetic_order": "none"}, "notes_on_the_results": {"notes": ["By Löwdin's projections, Ga's p orbital along the axis of Vzz holds 0.44 electrons, and the two across it 0.42 each on average. These counts move charge from anions to cations, so they compare only between sites with like neighbours, and to about 0.03 electron. In our tests an imbalance of under 0.2 electron followed the gradient poorly."]}, "run_times": {"this_property": ["r²SCAN single point with electric field gradients (16 atoms, 245 k-points): 8 s on 16 vCPUs (Intel Xeon).", "r²SCAN single point (16 atoms, 245 k-points): 16 s on 16 vCPUs (Intel Xeon).", "Together these used 6.4 vCPU-minutes."]}}